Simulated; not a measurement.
{"formula": "BaSrBiAt", "space_group": "R3m", "property": "Bader charges", "method": {"name": "r²SCAN+rVV10, with Bader's analysis of the density", "program": "our DFT code", "known_error": "In our tests on over 100 crystals, our DFT code's and VASP's mean charges of an element differed by 0.01 e in the median, and by about 0.3 e at most, in perchlorates, where our DFT code's match a calculation with all the electrons."}, "notes": ["A Bader charge is not an oxidation state: in a salt it's usually smaller, and in an alloy it also counts how the atoms share the space.", "Our own script averages the atoms' charges, and gives any maximum of the density on a bond between two like atoms of a non-metal or metalloid to those atoms.", "The values leave out spin–orbit coupling.", "The remaining notes are on the crystal's structure and ground state.", "Nearly all the compounds of At from which the hull is built are copies of like elements' compounds, so a missing competing phase is likelier than usual.", "Spin–orbit coupling, left out unless a result names it, is strong in At. In our r²SCAN tests it raised four astatides' formation energies by 0.2 eV per At atom, lowered KAtF₄'s by as much, and narrowed the astatides' gaps by up to 0.9 eV.", "The ground state's two gaps alone don't show whether spin–orbit coupling has inverted the bands.", "Without spin–orbit coupling, the gap in r²SCAN+rVV10 of a compound of Pb, Bi or Po can be far wider than the real one, as it is in PbTe and Bi₂Te₃.", "With spin–orbit coupling a gap in r²SCAN+rVV10 is usually too narrow, unless the bands are inverted, so it needn't be nearer the real one than the gap without."], "structure": {"cell": {"a": 5.023, "c": 24.458}, "sites": [["Ba", "3a", 0, 0, 0], ["Sr", "3a", 0, 0, 0.4756], ["Bi", "3a", 0, 0, 0.7423], ["At", "3a", 0, 0, 0.2344]], "relaxed_in": "r²SCAN+rVV10", "starting_structure": "a guess, made by putting other elements into another crystal's structure, with its cell estimated from like compounds, by learned potentials and a fit to DFT's volumes"}, "values": {"mean_charges_e": {"Ba": 1.31, "Sr": 1.43, "Bi": -1.89, "At": -0.85}, "mean_basin_volumes_Å3": {"Ba": 31.6, "Sr": 22.9, "Bi": 61.7, "At": 62.0}}, "ground_state": {"method": "r²SCAN+rVV10", "program": "our DFT code", "energy_above_hull_meV_per_atom": 7, "magnetic_order": "none"}, "run_times": {"this_property": ["Our DFT code, r²SCAN+rVV10 single point with Bader charges (4 atoms, 256 k-points): 34 s on 4 vCPUs (Intel Xeon)."]}}